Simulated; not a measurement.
{"formula": "Ba2RhPaO6", "space_group": "Fm-3m", "property": "relaxed structure and formation energy", "method": {"name": "r²SCAN", "program": "dft", "known_error": "On compounds of Pa to Cm in our tests, with or without rVV10, it missed over 50 measured formation enthalpies by 0.07 to 0.08 eV per atom and 147 volumes by 2.2% on average. Its competing phases and elements may have used any of our builds. Put on one zero, their energies agreed within 0.13 meV per atom in nine of ten, but about one magnetic run in fifty ended in another state."}, "notes": ["A learned potential took the relaxation's first steps, and DFT finished it. No distortion of lower symmetry was looked for, except any that an order of spins or orbitals brings, so the crystal may be unstable against one.", "The values with spin–orbit coupling rest on a further run, with no atom moved. All the others leave it out. With Pa to Cm we haven't tested the coupling's effect on the formation energy against measurement, and it can differ much between functionals and between programs.", "The hull is built from a list of measured and predicted phases of these elements, in the same method. Most of those were relaxed by a learned potential and then loosely by DFT, which in a few left the potential's cell as it was.", "In our tests the cohesive energies of 22 transition metals missed by 0.4 eV per atom on average, and a compound carries its elements' errors in proportion.", "In our tests the cohesive energies of Th to Cm missed by up to 1 eV per atom.", "The formation energy is relative to bcc Ba, fcc Rh, tetragonal Pa and O₂ molecules.", "Our list of phases has no other structure of this formula, so none was compared.", "Few compounds of Pa have been made, so a missing competing phase is likelier than usual.", "Protactinium has no stable isotope, so this crystal is radioactive.", "Where empty 5f levels set the gap, that in r²SCAN can be far narrower than a hybrid functional's, and we haven't tested it against measurement.", "With spin–orbit coupling a gap in r²SCAN is usually too narrow, so it needn't be nearer the real one than the gap without."], "structure": {"cell": {"a": 8.407}, "sites": [["Ba", "8c", 0.25, 0.25, 0.25], ["Rh", "4a", 0, 0, 0], ["Pa", "4b", 0.5, 0.5, 0.5], ["O", "24e", 0.2436, 0, 0]], "relaxed_in": "r²SCAN", "before_relaxation": {"source": "a calculated one from the Alexandria database", "space_group": "Fm-3m", "cell": {"a": 8.489}, "sites": [["Ba", "8c", 0.25, 0.25, 0.25], ["Rh", "4a", 0, 0, 0], ["Pa", "4b", 0.5, 0.5, 0.5], ["O", "24e", 0.2446, 0, 0]]}}, "values": {"formation_energy_eV_per_atom": -2.937, "energy_above_hull_meV_per_atom": 0, "cohesive_energy_eV_per_atom": 6.23, "band_gap_eV": 2.28, "gap_is_direct": true, "least_direct_gap_eV": 2.28, "density_g_per_cm3": 7.88, "volume_Å3_per_atom": 14.86, "magnetic_order": "none", "formation_energy_with_spin_orbit_eV_per_atom": -2.952, "band_gap_with_spin_orbit_eV": 2.17, "least_direct_gap_with_spin_orbit_eV": 2.17, "dimensions_of_bonding": 3, "is_polar": false, "nearest_neighbours_Å": {"Rh–O": 2.05, "Pa–O": 2.16, "Ba–O": 2.97}, "neighbours": {"Ba": "12 O at 2.97 Å [BaO₁₂ cuboctahedron]", "Rh": "6 O at 2.05 Å [RhO₆ octahedron]", "Pa": "6 O at 2.16 Å [PaO₆ octahedron]", "O": "1 Rh at 2.05 Å, 1 Pa at 2.16 Å and 4 Ba at 2.97 Å"}, "shortest_distances_of_other_pairs_Å": {"Ba–Rh": 3.64, "Ba–Pa": 3.64}, "lowest_mixture_of_other_formulas": [{"formula": "Ba2Pa2O7", "space_group": "Imma", "share_of_atoms": 0.55, "formation_energy_eV_per_atom": -3.695, "structure_is_by_analogy": true}, {"formula": "Ba6Rh5O15", "space_group": "R32", "share_of_atoms": 0.433, "formation_energy_eV_per_atom": -1.983, "structure_is_by_analogy": true}, {"formula": "Rh", "share_of_atoms": 0.017}], "energy_above_that_mixture_meV_per_atom": -46}, "notes_on_the_results": {"notes": ["Through its 12 O, Ba shares faces with 6 Ba, 4 Rh and 4 Pa, and corners with 12 Ba. Through its 6 O, Rh shares faces with 8 Ba, and corners with 6 Pa. Through its 6 O, Pa shares faces with 8 Ba, and corners with 6 Rh.", "The relaxed crystal is itself among the listed phases, one from Alexandria.", "No moments survive from a start with parallel spins.", "The band gap is direct, at X."]}, "run_times": {"relaxation_and_ground_state": ["The learned potential PET-MAD, first guess at the structure, which DFT may not use (10 atoms): 12 s on 4 vCPUs (AMD EPYC).", "r²SCAN single point, 3 runs (10 atoms): from 7 s (4×4×4 k-mesh) to 11 s (4×4×4 k-mesh, spin-polarised) on 4 vCPUs (Intel Xeon), summing to 26 s.", "r²SCAN relaxation (10 atoms, 4×4×4 k-mesh, 5 steps): 10 s on 4 vCPUs (Intel Xeon).", "r²SCAN single point with band energies, 2 runs (10 atoms, 4×4×4 k-mesh): 10 s (bands at 33 k-points) and 10 s (bands at 21 k-points) on 4 vCPUs (Intel Xeon).", "r²SCAN+SOC single point with band energies (10 atoms, 4×4×4 k-mesh, bands at 7 k-points): 15 s on 4 vCPUs (Intel Xeon).", "r²SCAN+SOC single point with band energies (10 atoms, 4×4×4 k-mesh, with a search for the band edges over many further k-points): 5 s on 16 vCPUs (AMD EPYC).", "Together these used 6.9 vCPU-minutes."]}}